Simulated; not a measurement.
{"formula": "CaZnNp2O8", "space_group": "Cmmm", "property": "relaxed structure and formation energy", "method": {"name": "r²SCAN", "program": "dft", "known_error": "On compounds of Pa to Cm in our tests, with or without rVV10, it missed over 50 measured formation enthalpies by 0.07 to 0.08 eV per atom and 147 volumes by 2.2% on average."}, "notes": ["A learned potential took the relaxation's first steps, and DFT finished it. No distortion of lower symmetry was looked for, except any that an order of spins or orbitals brings, so the crystal may be unstable against one.", "The values with spin–orbit coupling rest on a further run, with no atom moved and the spins started along c. All the others leave it out. With Pa to Cm we haven't tested the coupling's effect on the formation energy against measurement, and it can differ much between functionals and between programs.", "The hull is built from a list of measured and predicted phases of these elements, in the same method. Most of those were relaxed by a learned potential and then loosely by DFT, which in a few left the potential's cell as it was.", "In our tests the cohesive energies of Th to Cm missed by up to 1 eV per atom.", "A label such as O1 counts that element's sites, in the structure's order.", "The formation energy is relative to fcc Ca, hcp Zn, α-Np and O₂ molecules.", "Our list of phases has no other structure of this formula, so none was compared.", "A partly filled 5f shell has several states in r²SCAN, and a calculation can end in one that is up to 0.1 eV per atom above the lowest, with another gap and another ranking of the magnetic orders.", "The moments on neptunium are the spins alone, without the orbital moment, which opposes the spin and is usually as large or larger. The real moments on neptunium, and their order, may be quite different, or they may vanish.", "Neptunium has no stable isotope, so this crystal is radioactive.", "Its gap is called direct or indirect in the zone of the magnetic cell, which is twice as large as the crystal's primitive cell and folds its bands. r²SCAN puts the filled 5f levels of neptunium too high and the empty ones too low, so the real gap may be much wider than r²SCAN's, as it was by 1.5 to 2 eV in our tests of three dioxides.", "With spin–orbit coupling a gap in r²SCAN is usually too narrow, so it needn't be nearer the real one than the gap without.", "r²SCAN can choose the wrong magnetic order, or give one to a crystal that really has none."], "structure": {"cell": {"a": 6.648, "b": 6.979, "c": 6.933}, "sites": [["Ca", "2a", 0, 0, 0], ["Zn", "2d", 0, 0, 0.5], ["Np", "4l", 0, 0.5, 0.2552], ["O", "4i", 0, 0.3224, 0], ["O", "4j", 0, 0.3109, 0.5], ["O", "8o", 0.2105, 0, 0.2683]], "relaxed_in": "r²SCAN", "before_relaxation": {"source": "a calculated one from the Alexandria database", "space_group": "Cmmm", "cell": {"a": 6.756, "b": 7.115, "c": 6.943}, "sites": [["Ca", "2a", 0, 0, 0], ["Zn", "2d", 0, 0, 0.5], ["Np", "4l", 0, 0.5, 0.2548], ["O", "4i", 0, 0.3238, 0], ["O", "4j", 0, 0.3157, 0.5], ["O", "8o", 0.2107, 0, 0.2685]]}}, "values": {"formation_energy_eV_per_atom": -2.862, "energy_above_hull_meV_per_atom": 27, "cohesive_energy_eV_per_atom": 5.78, "band_gap_eV": 1.42, "gap_is_direct": false, "least_direct_gap_eV": 1.49, "density_g_per_cm3": 7.31, "volume_Å3_per_atom": 13.4, "magnetic_order": "antiferromagnetic", "kind_of_order_is_decided_in_this_method": true, "net_moment_μB_per_formula_unit": 0.0, "formation_energy_with_spin_orbit_eV_per_atom": -2.904, "band_gap_with_spin_orbit_eV": 1.14, "dimensions_of_bonding": 3, "is_polar": false, "nearest_neighbours_Å": {"Np–O": 1.93, "Zn–O": 2.13, "Ca–O": 2.25}, "neighbours": {"Ca": "6 O (2 at 2.25 and 4 at 2.33 Å) [CaO₆ octahedron, angles 74 to 106°]", "Zn": "6 O (4 at 2.13 and 2 at 2.17 Å) [ZnO₆ octahedron, angles 82 to 98°]", "Np": "6 O (2 at 1.93, 2 at 2.15 and 2 at 2.16 Å) [NpO₆ octahedron, uneven bonds, angles 70 to 107°]", "O1": "2 Np at 2.16 Å and 1 Ca at 2.25 Å", "O2": "2 Np at 2.15 Å and 1 Zn at 2.17 Å", "O3": "1 Np at 1.93 Å, 1 Zn at 2.13 Å and 1 Ca at 2.33 Å"}, "shortest_distances_of_other_pairs_Å": {"Np–Np": 3.4, "Ca–Zn": 3.47, "Zn–Np": 3.73, "Ca–Np": 3.77}, "lowest_mixture_of_other_formulas": [{"formula": "CaNpO4", "space_group": "P2_1/c", "share_of_atoms": 0.5, "formation_energy_eV_per_atom": -3.252, "structure_is_from": "Alexandria"}, {"formula": "NpO3", "space_group": "I4/mcm", "share_of_atoms": 0.333, "formation_energy_eV_per_atom": -2.971, "structure_is_by_analogy": true}, {"formula": "ZnO", "space_group": "P6_3mc", "share_of_atoms": 0.167, "formation_energy_eV_per_atom": -1.636, "structure_is_from": "the Materials Project"}], "energy_above_that_mixture_meV_per_atom": 27}, "notes_on_the_results": {"notes": ["Through its 6 O, Ca shares edges with 2 Zn, and corners with 8 Np. Through its 6 O, Zn shares edges with 2 Ca, and corners with 8 Np. Through its 6 O, Np shares edges with 2 Np, and corners with 4 Ca and 4 Zn."]}, "run_times": {"relaxation_and_ground_state": ["The learned potential PET-OMat, first guess at the structure, which DFT may not use (12 atoms): 6 s on 4 vCPUs (Intel Xeon).", "r²SCAN single point, 16 runs: from 17 s (12 atoms, 72 k-points, light settings) to 2.1 min (12 atoms, 256 k-points, spin-polarised) on 4 vCPUs (Intel Xeon), summing to 14 min.", "r²SCAN single point, 13 runs (spin-polarised): from 15 s (12 atoms, 72 k-points, light settings) to 53 s (24 atoms, 36 k-points, light settings) on 16 vCPUs (Intel Xeon), summing to 7.6 min.", "r²SCAN relaxation (12 atoms, 72 k-points, spin-polarised, 8 steps): 60 s on 16 vCPUs (Intel Xeon).", "r²SCAN single point with band energies, 3 runs (24 atoms, spin-polarised): from 27 s (16 k-points, bands at 14 k-points) to 82 s (128 k-points, bands at 88 k-points) on 16 vCPUs (Intel Xeon), summing to 2.9 min.", "r²SCAN+SOC single point with band energies, 2 runs (24 atoms, 16 k-points): 3.3 min (bands at 14 k-points) and 19 min (with a search for the band edges over many further k-points) on 16 vCPUs (Intel Xeon).", "Together these used 9.8 vCPU-hours."]}}